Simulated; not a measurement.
{"formula": "CuS2", "space_group": "Pa-3", "property": "plasma frequency and Fermi velocity", "method": {"name": "r²SCAN+rVV10", "program": "The DFT code and BoltzTraP2 26.3.1", "known_error": "In our tests on 28 metals, its plasma frequencies missed the measured ones by 13% in the median and were mostly too high, most of all in the magnets Fe and FeSn, at 1.7 and 2.6 times the measured."}, "notes": ["BoltzTraP2 interpolated the bands from 69 irreducible k-points. The sums over the Fermi surface are at 300 K, without spin–orbit coupling. The plasma frequency is Drude's, unscreened. All electrons are taken to have one mean free path λ, which isn't calculated. Correlations that make electrons heavier are left out.", "The remaining notes are on the crystal's structure and ground state.", "The measured crystal that matches it was made under high pressure, and may be only metastable at normal pressure."], "caution": "The crystal's structure or ground state is in some doubt; see the notes after the results.", "values": {"plasma_frequency_eV": 4.34, "rms_fermi_velocity_1e5_m_per_s": 4.83, "resistivity_times_mean_free_path_1e-16_ohm_m2": 12.9}, "structure": {"cell": {"a": 5.757}, "sites": [["Cu", "4a", 0, 0, 0], ["S", "8c", 0.3985, 0.3985, 0.3985]], "relaxed_in": "r²SCAN+rVV10", "starting_structure": "a calculated one from the Materials Project"}, "ground_state": {"method": "r²SCAN+rVV10", "program": "dft", "energy_above_hull_meV_per_atom": 0, "magnetic_order": "none"}, "notes_on_the_results": {"notes": ["On their own k-mesh, these sums have 0.49 states per eV and atom at the Fermi level.", "The remaining notes are on the crystal's structure and ground state.", "The crystal's relaxation began in space group Pbca with 12 atoms in the primitive cell, and ended within 0.03 Å of the higher symmetry of space group Pa-3.", "The crystal's strongest bonds, judged by their lengths, formed layers before its relaxation, and now form a three-dimensional network."]}, "run_times": {"this_property": ["r²SCAN+rVV10 single point with band energies (12 atoms, 250 k-points, bands at 35 k-points): 25 s on 4 vCPUs (Intel Xeon).", "r²SCAN+rVV10 single point with band energies, 2 runs (12 atoms, 250 k-points): 6 s (bands at 69 k-points) and 25 s (bands at 320 k-points) on 16 vCPUs (Intel Xeon).", "BoltzTraP2, band interpolation and Boltzmann transport, 2 runs (12 atoms, 5 bands): 6 s (69 irreducible k-points) and 8 s (35 irreducible k-points) on 4 vCPUs (AMD EPYC).", "Together these used 11 vCPU-minutes."]}}